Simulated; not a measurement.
{"formula": "KIr2O6", "space_group": "P-31m", "property": "relaxed structure and formation energy", "method": {"name": "r²SCAN", "program": "our DFT code", "known_error": "On oxides and halides in our tests, it missed measured formation enthalpies by 0.07 eV per atom and volumes by 1% on average. Its competing phases and elements may have used any of our builds. Put on one zero, their energies agreed within 0.13 meV per atom in nine of ten, but about one magnetic run in fifty ended in another state."}, "notes": ["A learned potential took the relaxation's first steps, and DFT finished it. No distortion of lower symmetry was looked for, except any that an order of spins or orbitals brings, so the crystal may be unstable against one.", "The values with spin–orbit coupling rest on a further run, with no atom moved and the spins started along c. All the others leave it out. In our tests on six compounds, our DFT code and VASP differed by 0.01 eV per atom on average in the coupling's effect on the formation energy.", "The hull is built from a list of measured and predicted phases of these elements, in the same method. Most of those were relaxed by a learned potential and then loosely by DFT, which in a few left the potential's cell as it was.", "In our tests the cohesive energies of 22 transition metals missed by 0.4 eV per atom on average, and a compound carries its elements' errors in proportion.", "The formation energy is relative to bcc K, fcc Ir and O₂ molecules.", "Without a U, r²SCAN can turn an insulating oxide or halide with moments into a metal.", "r²SCAN can give a metal moments that are too large, or that the real one lacks, and can choose the wrong order."], "caution": "Some of these results are doubtful; see the notes after them.", "values": {"formation_energy_eV_per_atom": -0.992, "energy_above_hull_meV_per_atom": 27, "cohesive_energy_eV_per_atom": 4.56, "band_gap_eV": 0.0, "states_at_fermi_level_per_eV_per_atom": 0.13, "unenhanced_sommerfeld_coefficient_mJ_per_K2_per_mol_of_atoms": 0.3, "density_g_per_cm3": 6.25, "volume_Å3_per_atom": 15.35, "magnetic_order": "antiferromagnetic", "kind_of_order_is_decided_in_this_method": false, "net_moment_μB_per_formula_unit": 0.0, "formation_energy_with_spin_orbit_eV_per_atom": -1.021, "band_gap_with_spin_orbit_eV": 0.0, "states_at_fermi_level_with_spin_orbit_per_eV_per_atom": 0.19, "dimensions_of_bonding": 3, "is_polar": false, "nearest_neighbours_Å": {"Ir–O": 1.93, "K–O": 2.75}, "neighbours": {"K": "6 O at 2.75 Å [KO₆ octahedron, angles 80 to 100°]", "Ir": "6 O at 1.93 Å [IrO₆ octahedron, angles 76 to 98°]", "O": "2 Ir at 1.93 Å (104° apart) and 1 K at 2.75 Å"}, "shortest_distances_of_other_pairs_Å": {"Ir–Ir": 3.04}, "lowest_mixture_of_other_formulas": [{"formula": "K2Ir3O9", "space_group": "I23", "share_of_atoms": 0.778, "formation_energy_eV_per_atom": -1.105, "structure_is_by_analogy": true}, {"formula": "IrO2", "space_group": "P4_2/mnm", "share_of_atoms": 0.167, "formation_energy_eV_per_atom": -0.949, "structure_is_from": "the Materials Project"}, {"formula": "O2", "space_group": "C2/m", "share_of_atoms": 0.056, "formation_energy_eV_per_atom": -0.028, "structure_is_from": "the Materials Project"}], "energy_above_that_mixture_meV_per_atom": 27}, "structure": {"cell": {"a": 5.27, "c": 5.742}, "sites": [["K", "1a", 0, 0, 0], ["Ir", "2d", "1/3", "2/3", 0.5], ["O", "6k", 0.3891, 0, 0.3194]], "relaxed_in": "r²SCAN", "before_relaxation": {"source": "a calculated one from the Alexandria database", "space_group": "P-31m", "cell": {"a": 5.344, "c": 5.851}, "sites": [["K", "1a", 0, 0, 0], ["Ir", "2d", "1/3", "2/3", 0.5], ["O", "6k", 0.3892, 0, 0.3205]]}}, "notes_on_the_results": {"notes": ["The states at the Fermi level are averaged over about 0.1 eV. Its bands overlap so little that this average may be what gives it most of them, so they and the Sommerfeld coefficient are only rough.", "Through its 6 O, Ir shares edges with 3 Ir. That count leaves out K.", "Another structure of this formula, one from OQMD in space group Fd-3m, lies 5 meV per atom below the crystal, which counts as a tie, and its volume is about 8% smaller.", "The relaxed crystal is itself among the listed phases, one from Alexandria.", "The magnetic order is undecided, since the lowest states are too close to rank with confidence.", "The Ir ions lie on a symmetry axis and, by a rough count from the net moment, may have their d level partly filled, and no run started from a Jahn–Teller distortion that alternates from ion to ion. So r²SCAN could have missed a gap that needs such a distortion, or an order of the orbitals or charges.", "It has no gap, as the valence and conduction bands overlap, by at least 0.10 eV.", "With spin–orbit coupling any gap is at most 0.03 eV."]}, "run_times": {"relaxation_and_ground_state": ["The learned potential PET-MAD, first guess at the structure, which DFT may not use (9 atoms): 9 s on 4 vCPUs (AMD EPYC).", "Our DFT code, r²SCAN single point, 2 runs (9 atoms, spin-polarised): 7 s (81 k-points) and 27 s (768 k-points) on 4 vCPUs.", "Our DFT code, r²SCAN relaxation (9 atoms, 7×7×7 k-mesh, spin-polarised, 6 steps): 11 s on 16 vCPUs (AMD EPYC).", "Our DFT code, r²SCAN single point, 7 runs (light settings): from 6 s (9 atoms, 150 k-points) to 21 s (9 atoms, 150 k-points, spin-polarised) on 4 vCPUs (Intel Xeon), summing to 93 s.", "Our DFT code, r²SCAN single point, 6 runs (spin-polarised): from 9 s (18 atoms, 96 k-points, light settings) to 38 s (36 atoms, 48 k-points, light settings) on 16 vCPUs (Intel Xeon), summing to 95 s.", "Our DFT code, r²SCAN single point with band energies (18 atoms, 384 k-points, bands at 126 k-points, spin-polarised): 33 s on 16 vCPUs (AMD EPYC).", "Our DFT code, r²SCAN single point with band energies, 2 runs (18 atoms, 384 k-points, spin-polarised): 25 s (bands at 15 k-points) and 46 s (bands at 12 k-points) on 4 vCPUs.", "Our DFT code, r²SCAN single point with density of states (18 atoms, 75 k-points, 600-point k-mesh for the density of states, spin-polarised): 22 s on 16 vCPUs (Intel Xeon).", "Our DFT code, r²SCAN+SOC single point with density of states (18 atoms, 75 k-points, 600-point k-mesh for the density of states): 2.5 min on 16 vCPUs (Intel Xeon).", "Our DFT code, r²SCAN+SOC single point with band energies (18 atoms, 75 k-points, bands at 9 k-points): 4.4 min on 4 vCPUs (Intel Xeon Platinum 8259CL).", "Together these used 1.9 vCPU-hours."]}}